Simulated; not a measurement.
{"formula": "Ba2ScAg3Bi4", "space_group": "P-4m2", "property": "magnetic ground state among collinear orders", "method": {"name": "r²SCAN+rVV10", "program": "dft", "known_error": "On metals with no moment on V to Ni or in an f shell in our tests, it told rightly whether a magnet has a net moment or is an antiferromagnet in 4 of 7, gave moments to 7 of 18 that have no magnetic order, and made weak magnets' moments several times too large. Its competing phases and elements may have used any of our builds. Put on one zero, their energies agreed within 0.13 meV per atom in nine of ten, but about one magnetic run in fifty ended in another state."}, "notes": ["The moments are spins alone, and a site's is that within a sphere whose radius is about 0.4 of its atom's shortest bond.", "The values with spin–orbit coupling rest on a further run, with no atom moved and the spins started along c. All the others leave it out.", "The polarisation is averaged over about 0.1 eV."], "caution": "Some of these results are doubtful; see the notes after them.", "structure": {"cell": {"a": 4.963, "c": 12.024}, "sites": [["Ba", "2g", 0, 0.5, 0.2682], ["Sc", "1a", 0, 0, 0], ["Ag", "1b", 0.5, 0.5, 0], ["Ag", "2g", 0, 0.5, 0.6291], ["Bi", "1c", 0.5, 0.5, 0.5], ["Bi", "1d", 0, 0, 0.5], ["Bi", "2g", 0, 0.5, 0.8648]], "relaxed_in": "r²SCAN+rVV10", "starting_structure": "a calculated one from the Alexandria database"}, "values": {"magnetic_order": "ferromagnetic", "kind_of_order_is_decided_in_this_method": false, "net_moment_μB_per_formula_unit": 0.49, "magnetisation_T": 0.019, "site_moments_μB": {"Sc": 0.25}, "spin_polarisation_at_fermi_level_percent": 36, "with_spin_orbit": {"sizes_of_spin_moments_μB": {"Sc": 0.22}, "net_spin_moment_μB_per_formula_unit": 0.41}, "without_it_on_the_same_k_points": {"sizes_of_spin_moments_μB": {"Sc": 0.26}, "net_spin_moment_μB_per_formula_unit": 0.52}, "list_of_orders": [{"order": "parallel spins", "energy_meV_per_magnetic_atom": 0}, {"order": "spins opposed in all of the Sc–Sc pairs at 12.02 Å", "energy_meV_per_magnetic_atom": 0.8}, {"order": "no moments", "energy_meV_per_magnetic_atom": 8.7}]}, "ground_state": {"method": "r²SCAN+rVV10", "program": "dft", "energy_above_hull_meV_per_atom": 85}, "notes_on_the_results": {"notes": ["By their coarse meshes of k-points, the list's energies can be several meV off.", "The magnetic order is undecided, since the lowest states are too close to rank with confidence. One of them has opposed spins and no net moment, and the values are for another. DFT often gives a metal weak moments that the real one lacks, so this one's may not be real.", "This is the lowest state found from seven collinear starts. The list's distances and energies, per Sc, are from rougher runs with fewer k-points, on the structure relaxed from parallel spins. With the full k-points, and relaxed only where that promised a gain, the best other state lies 0.8 meV per Sc higher."]}}